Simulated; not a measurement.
{"formula": "BaPd2Bi2", "space_group": "I4/mmm", "property": "orbital make-up of the electronic states", "method": {"name": "r²SCAN+rVV10, with Löwdin's projections of the states", "program": "our DFT code", "known_error": "In our tests on 61 crystals, our DFT code and VASP agreed within 0.05 eV on a centre and 1 point on a share nine times in ten, but another choice of orbitals often changes a share by 10 to 60% of itself, and typically moves a centre by 0.1 eV, or by 0.3 for an early metal's d and 0.7 for a metal's p."}, "notes": ["Our DFT code projects the states on free atoms' orbitals, made orthogonal by Löwdin's method, and our own script averages over energy, so counts and shares are approximate.", "A shell's centre is the mean energy of the middle 80% of its filled states, over all its element's atoms, and its marks are the means around their 10% and 90% points. Its count includes its share of the bonds, so a formally empty shell has one too.", "Energies are from the Fermi level, and states are counted down to −12 eV, or −17 for Ba 5p, Bi 6s and Bi 6p. A shell may have gaps between its marks, so its centre is a mean and needn't be a level. Weight in a distant band can pull a mark far out, and the centre too.", "Densities of states are of both spins, and are converged to about 5%, except beside narrow peaks and in dips. Those at the Fermi level are averaged over about 0.1 eV, so beside a steep edge they take in its tail.", "The rest of the states lies in shells that aren't named, such as most elements' outer s, or in no orbital, as between the atoms. Most metals' empty p shells aren't projected on, so their neighbours' counts and shares take in part of that weight.", "The empty d shell of Ba is projected on for the shares, and not for the counts.", "The d shell of Ba is wide enough to take in part of the neighbours' states, so its weight at the Fermi level can be too high.", "These states are calculated without spin–orbit coupling, which would split Ba 5p and Bi 6p."], "caution": "The crystal's structure or ground state is in some doubt; see the notes after the results.", "values": {"filled_shells": {"Ba 5p": {"electrons_per_atom": 6.0, "centre_eV": -13.82, "lower_mark_eV": -14.0, "upper_mark_eV": -13.4}, "Pd 4d": {"electrons_per_atom": 9.4, "centre_eV": -2.91, "lower_mark_eV": -4.2, "upper_mark_eV": -1.5}, "Bi 6s": {"electrons_per_atom": 1.8, "centre_eV": -11.28, "lower_mark_eV": -12.2, "upper_mark_eV": -6.4}, "Bi 6p": {"electrons_per_atom": 3.7, "centre_eV": -3.01, "lower_mark_eV": -5.0, "upper_mark_eV": -0.5}}, "states_at_the_fermi_level_per_eV_per_atom": 0.39, "mean_states_per_eV_per_atom_in_ranges_from_the_fermi_level": {"−1.5 to 0 eV": 0.65, "−0.3 to 0 eV": 0.45, "0 to 0.3 eV": 0.38, "0 to 1.5 eV": 0.38}, "shares_at_the_fermi_level_percent": {"Bi 6p": 42, "Pd 4d": 27, "Ba 5d": 20, "Bi 6s": 4, "the rest": 7}, "states_at_the_fermi_level_per_eV_per_atom_of_its_element": {"Ba 5d": 0.39, "Pd 4d": 0.26, "Bi 6s": 0.035, "Bi 6p": 0.41}}, "structure": {"cell": {"a": 4.853, "c": 11.356}, "sites": [["Ba", "2a", 0, 0, 0], ["Pd", "4d", 0, 0.5, 0.25], ["Bi", "4e", 0, 0, 0.3622]], "relaxed_in": "r²SCAN+rVV10", "starting_structure": "a calculated one from the Alexandria database"}, "ground_state": {"method": "r²SCAN+rVV10", "program": "our DFT code", "energy_above_hull_meV_per_atom": 40, "magnetic_order": "none"}, "notes_on_the_results": {"notes": ["Within 1.5 eV of the Fermi level the density of states, per eV and atom and averaged over about 0.1 eV, is highest (0.81) at −1.35 eV. Within 1.5 eV of the Fermi level it is lowest (0.35) at +0.60 eV.", "The remaining notes are on the crystal's structure and ground state.", "The crystal lies 40 meV per atom above another structure of this formula, one from the Materials Project in space group P2_1/m."]}, "run_times": {"this_property": ["Our DFT code, r²SCAN+rVV10 single point with density of states, 2 runs (5 atoms, 8×8×8 k-mesh, 15×15×15 k-mesh for the density of states): 29 to 32 s each on 16 vCPUs (Intel Xeon).", "Of these, the runs added for the analysis of the shells (methods run: r²SCAN+rVV10) used 7.7 vCPU-minutes.", "Of these, the runs added for the analysis of the Fermi level (methods run: r²SCAN+rVV10) used 8.5 vCPU-minutes.", "A calculation may also rest on runs that weren't added for it."]}}